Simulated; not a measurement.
{"title": "SiH₃CH₃(g) → SiH₂CH₃* + H*, at the two atoms of one dimer (bare Si and bare Si) on Si(001)-2×1, with one Ga atom in the nearest like top site that isn't bonded to the site", "sort": "dissociative adsorption", "process": "epitaxy on Si from the vapour, or its doping, pretreatment or contamination", "equation": "SiH₃CH₃(g) → SiH₂CH₃* + H*", "surface": "Si(001)-2×1, with one Ga atom in the nearest like top site that isn't bonded to the site: rows of dimers, eight to a cell. It is clean. The site is the two atoms of one dimer (Si and Si), which are bare. In the equation, * marks a group on the surface.", "molecules": ["methylsilane"], "series": [{"series": "dissociative adsorption, as a guest atom changes (reaction: SiH₃CH₃(g) → SiH₂CH₃* + H*; crystal: Si; face: (001)-2×1; cover of the other sites: none; at the two atoms of one dimer (bare Si and bare Si))", "what_changes": "a guest atom", "here": "with one Ga atom in the nearest like top site that isn't bonded to the site"}, {"series": "dissociative adsorption, as the reaction changes (crystal: Si; face: (001)-2×1; cover of the other sites: none; a guest atom: with one Ga atom in the nearest like top site that isn't bonded to the site; at the two atoms of one dimer (bare Si and bare Si))", "what_changes": "the reaction", "here": "SiH₃CH₃(g) → SiH₂CH₃* + H*"}], "method": {"slab": "The slab has 7 atomic layers, and was built at the bulk's r²SCAN+rVV10 lattice constants. Its lowest two layers are held, as is the underside's ending of H. The top's reconstruction and cover were chosen, and weren't tested against others. For this record DFT relaxed all but the 64 held atoms of the slab's 144 (GaSi₁₁₁H₃₂), in a periodic cell of 15.37 by 15.37 Å at 90° (2.36 nm²) that is 27.5 Å high.", "dft": "Plane-wave PAW DFT in our DFT code, with a cutoff of 510 eV (around which the plane waves fade out), the single k-point (0.25, 0.25), Gaussian smearing of 0.02 eV and a dipole correction. Each gas is one molecule in a box, at the same cutoff. Structures were converged on r²SCAN+rVV10's own forces, to 0.03 eV/Å unless a doubt says otherwise, by our optimiser, in which a learned potential only chooses the next point. Each energy is then a single point with a search for lower electronic states, magnetic ones included. The values in HSE06-D3(BJ), rev-vdW-DF2 and RPBE are such single points on r²SCAN+rVV10's structures, and not those methods' own minima or saddles. RPBE has no dispersion term, so can put a state that dispersion binds, as it does a large adsorbed molecule, far too high.", "search": "Paths were searched with the potential PET-MAD (PET-MAD-S 1.6, learned from r²SCAN without spin), with D3(BJ) added. From 2 choices of reacting atoms it relaxed 219 poses with the bonds half made, tried to climb from 34 of them to saddles, and drove the bonds from 20 other starts, and found 12 paths, repeats included. Some of those tries were on this slab with its other bare atoms of group IV capped by H, since the potential can let them catch the fragments. A saddle from there was only a first guess on the bare slab. 2 of the lowest paths were then tried in DFT. The record gives one that runs downhill from the gas if there is one, and otherwise the lowest, preferring those without side reactions. Each saddle has a negative curvature in DFT, and was followed down on both sides. A lower path, or another reaction altogether, may exist. Any barrier between the gas and the path's start wasn't searched for in DFT.", "zero_point_terms": "They are harmonic, from the vibrations of 14 atoms at and around the reacting bonds, with all the others held. Each is for r²SCAN+rVV10's own states, and needn't suit a method whose value is between others.", "warnings": "The optimiser's points go through the program's interface for dynamics, which can warn of a trajectory's energy whenever the search jumps to an unrelated structure. A real change of electronic state at a given structure shows against its single point, and is then listed as a doubt."}, "known_errors": ["This sort of step missed our check against measurements. Against 3 measured activation energies of hydrides' and HCl's sticking on Si(001) and Ge(001), with zero-point terms added and the lowest of our mechanisms for each, r²SCAN+rVV10 was off by 0.33 eV on average (98% of their mean size), and too low in each. On the same structures the error was 0.26 eV (77%) in HSE06-D3(BJ), 0.21 eV (62%) in rev-vdW-DF2, 0.19 eV (57%) in RPBE. An apparent activation energy of sticking is only a rough measure of the saddle's energy from the gas.", "In 94 random steps of this kind, a second search with two to four times the tries found a path more than 0.1 eV lower, or one with no barrier, in 6, where barriers averaged 1.0 eV. Six slower ones hadn't ended, and neither search can find a mechanism that wasn't among its routes.", "On our structures, mostly of non-metals, VASP's single points repeated 133 of r²SCAN+rVV10's barriers to 0.008 eV on average (1% of their mean size), and 159 reaction energies to 0.012 eV (1%). A finer k-mesh moved such values by under 0.01 eV on average (under 1%), and by 0.17 eV at most.", "Energies are electronic ones, extrapolated to no smearing, with no zero-point, thermal or entropy terms and no spin–orbit coupling. They hold for this slab and coverage, and the slab's size wasn't varied for this case."], "reacting_bonds": {"site_and_mechanism": "SiH₂CH₃ goes to a surface Si atom and H to the other", "bonds_to_form": ["Si145–Si12", "H150–Si11"], "bonds_to_break": ["Si145–H150"]}, "outcome": "One saddle was found on the path.", "values": [{"quantity": "barrier", "definition": "The energy of the saddle less that of the path's start.", "eV": {"r²SCAN+rVV10": 0.25, "HSE06-D3(BJ)": 0.27, "rev-vdW-DF2": 0.32, "RPBE": 0.33}, "agreement": "The slab's 3 methods with dispersion span 0.07 eV, or 28% of r²SCAN+rVV10's value.", "zero_point_term_to_add_eV": {"r²SCAN+rVV10": -0.02}}, {"quantity": "saddle's energy from the gas", "definition": "The energy of the saddle less that of the reactants apart. It's negative where the saddle lies below the gas's level.", "eV": {"r²SCAN+rVV10": -0.25, "HSE06-D3(BJ)": -0.35, "rev-vdW-DF2": -0.13, "RPBE": 0.32}, "agreement": "The slab's 3 methods with dispersion agree on the sign, and span 0.22 eV, or 88% of r²SCAN+rVV10's value. RPBE, without dispersion, has the opposite sign to r²SCAN+rVV10.", "zero_point_term_to_add_eV": {"r²SCAN+rVV10": 0.01}}, {"quantity": "reverse barrier", "definition": "The energy of the saddle less that of the path's end.", "eV": {"r²SCAN+rVV10": 2.14, "HSE06-D3(BJ)": 2.15, "rev-vdW-DF2": 2.03, "RPBE": 1.96}, "agreement": "The slab's 3 methods with dispersion span 0.12 eV, or 6% of r²SCAN+rVV10's value.", "zero_point_term_to_add_eV": {"r²SCAN+rVV10": -0.03}}, {"quantity": "adsorption energy", "definition": "The energy of the path's start less that of the reactants apart. It's negative where the gas binds, before it reacts. Only places near the reacting sites were searched.", "eV": {"r²SCAN+rVV10": -0.5, "HSE06-D3(BJ)": -0.62, "rev-vdW-DF2": -0.45, "RPBE": -0.01}, "agreement": "The slab's 3 methods with dispersion agree on the sign, and span 0.17 eV, or 34% of r²SCAN+rVV10's value.", "zero_point_term_to_add_eV": {"r²SCAN+rVV10": 0.03}}, {"quantity": "reaction energy", "definition": "The energy of the path's end less that of the reactants apart. It's negative where the step releases energy. The product is the minimum in which this path ends, and may not be the lowest.", "eV": {"r²SCAN+rVV10": -2.39, "HSE06-D3(BJ)": -2.49, "rev-vdW-DF2": -2.16, "RPBE": -1.64}, "agreement": "The slab's 3 methods with dispersion agree on the sign, and span 0.33 eV, or 14% of r²SCAN+rVV10's value. RPBE, without dispersion, has the same sign as r²SCAN+rVV10.", "zero_point_term_to_add_eV": {"r²SCAN+rVV10": 0.04}}], "rate_constants": {"about": "log₁₀ of rates in s⁻¹ over one saddle at one site, by harmonic transition-state theory. Each takes its method's energies, and r²SCAN+rVV10's quantum vibrations of the atoms that the zero-point terms cover, with those under 50 cm⁻¹ raised to that. The spread is that of the methods with dispersion. It isn't the whole error, since tunnelling, other paths, anharmonic motion and the other atoms' entropy are left out. None is given where a barrier is too low for the theory, or from a molecule that the method binds by under 3kT. They haven't been checked against measurements, and aren't rates of growth or etching.", "tables": [{"of": "From the gas over the saddle. It's for a free site and an ideal gas at 1 Torr, and holds while adsorbed molecules mostly desorb again. None is given where they would mostly fill the site.", "rates": [{"celsius": 400, "log10_per_second": {"r²SCAN+rVV10": 3.1, "HSE06-D3(BJ)": 3.8, "rev-vdW-DF2": 2.2, "RPBE": -1.2}, "spread_in_decades": 1.6}, {"celsius": 600, "log10_per_second": {"r²SCAN+rVV10": 2.8, "HSE06-D3(BJ)": 3.4, "rev-vdW-DF2": 2.1, "RPBE": -0.5}, "spread_in_decades": 1.3}, {"celsius": 800, "log10_per_second": {"r²SCAN+rVV10": 2.7, "HSE06-D3(BJ)": 3.1, "rev-vdW-DF2": 2.1, "RPBE": 0.0}, "spread_in_decades": 1.0}, {"celsius": 1000, "log10_per_second": {"r²SCAN+rVV10": 2.6, "HSE06-D3(BJ)": 3.0, "rev-vdW-DF2": 2.2, "RPBE": 0.4}, "spread_in_decades": 0.8}]}, {"of": "From the path's start over the saddle. The molecule can desorb instead, so this doesn't rank gases by how readily they react.", "rates": [{"celsius": 400, "log10_per_second": {"r²SCAN+rVV10": 10.2, "HSE06-D3(BJ)": 10.1, "rev-vdW-DF2": 9.7, "RPBE": null}, "spread_in_decades": 0.5}, {"celsius": 600, "log10_per_second": {"r²SCAN+rVV10": 10.6, "HSE06-D3(BJ)": 10.5, "rev-vdW-DF2": 10.2, "RPBE": null}, "spread_in_decades": 0.4}, {"celsius": 800, "log10_per_second": {"r²SCAN+rVV10": 10.9, "HSE06-D3(BJ)": 10.8, "rev-vdW-DF2": 10.6, "RPBE": null}, "spread_in_decades": 0.3}, {"celsius": 1000, "log10_per_second": {"r²SCAN+rVV10": 11.0, "HSE06-D3(BJ)": 11.0, "rev-vdW-DF2": 10.8, "RPBE": null}, "spread_in_decades": 0.2}]}, {"of": "Backwards from the path's end over the saddle.", "rates": [{"celsius": 400, "log10_per_second": {"r²SCAN+rVV10": -3.2, "HSE06-D3(BJ)": -3.2, "rev-vdW-DF2": -2.3, "RPBE": -1.7}, "spread_in_decades": 0.9}, {"celsius": 600, "log10_per_second": {"r²SCAN+rVV10": 0.5, "HSE06-D3(BJ)": 0.5, "rev-vdW-DF2": 1.1, "RPBE": 1.6}, "spread_in_decades": 0.6}, {"celsius": 800, "log10_per_second": {"r²SCAN+rVV10": 2.8, "HSE06-D3(BJ)": 2.8, "rev-vdW-DF2": 3.3, "RPBE": 3.7}, "spread_in_decades": 0.5}, {"celsius": 1000, "log10_per_second": {"r²SCAN+rVV10": 4.4, "HSE06-D3(BJ)": 4.3, "rev-vdW-DF2": 4.8, "RPBE": 5.1}, "spread_in_decades": 0.5}]}]}, "notes": ["HSE06-D3(BJ)'s values are less sure, since the program warned of the surface before the step, the path's start, the saddle and the path's end (dispersion reference change)."], "states": {"about": "All of these are r²SCAN+rVV10's, unless a key names another method. An atom's number is its place in the cell, and a bonded neighbour is any atom within about 1.3 times the sum of the covalent radii, which at a saddle can be a mere contact. Energies count from the surface before the step, with any arriving gas far away. An imaginary wavenumber is from DFT's curvature along a direction that the optimiser's model gave, so its size is a lower limit. Stiff vibrations are the harmonic ones above 1300 cm⁻¹, of the atoms around the reacting bonds alone. Bader's charges are left out where their basins were doubtful, and on a slab with covalent bonds between like atoms, where their signs can mislead. Löwdin's are on another scale, and are too positive by the electrons that their orbitals miss, as their mean shows. Atoms' moments are Hirshfeld's. A slab's gap and edges are those of the whole thin slab at its k-points, surface states and underside included, so they aren't the material's own. Those points omit Γ, so they can overstate even the slab's gap, and serve only to compare states. Where a molecule has no bound empty level, its LUMO is a state of its box. The dipole is the whole cell's, and is positive where its positive end is on top.", "in_order": [{"state": "the surface before the step", "is": "a minimum", "bonded_neighbours_Å": {"Si11": "Si23 2.31, Si27 2.31, Si12 2.33", "Si12": "Si11 2.33, Si28 2.38, Si24 2.39"}, "loewdin_charges_e": {"Si11": 0.24, "Si12": -0.13, "mean of all atoms": 0.04}, "moments_muB": {"cell": 1.0, "Si8": 0.57}, "gap_eV": {"r²SCAN+rVV10": 0.56, "HSE06-D3(BJ)": 0.92}, "band_edges_from_the_vacuum_eV": {"r²SCAN+rVV10": {"highest_filled": -5.21, "lowest_empty": -4.65}, "HSE06-D3(BJ)": {"highest_filled": -5.36, "lowest_empty": -4.44}}, "dipole_e_Å": -0.23}, {"state": "the arriving gas", "is": "a molecule of SiCH₆", "lengths_Å": {"Si145–H150": 1.48}, "stiff_vibrations_per_cm": [1457, 1458, 2216, 2217, 2221, 3039, 3117, 3118], "bonded_neighbours_Å": {"Si145": "H152 1.48, H151 1.48, H150 1.48, C146 1.87", "H150": "Si145 1.48"}, "loewdin_charges_e": {"Si145": 0.74, "H150": -0.1, "mean of all atoms": 0.04}, "homo_lumo_gap_eV": {"r²SCAN+rVV10": 8.06, "HSE06-D3(BJ)": 8.33}}, {"state": "the path's start", "is": "a minimum", "energy_eV": -0.5, "lengths_Å": {"Si145–Si12": 3.82, "H150–Si11": 1.77, "Si145–H150": 1.55}, "stiff_vibrations_per_cm": [1438, 1448, 1870, 2225, 2252, 3030, 3112, 3126], "bonded_neighbours_Å": {"Si11": "H150 1.77, Si23 2.32, Si27 2.33, Si12 2.39", "Si12": "Si28 2.38, Si11 2.39, Si24 2.40", "Si145": "H151 1.48, H152 1.48, H150 1.55, C146 1.85", "H150": "Si145 1.55, Si11 1.77"}, "loewdin_charges_e": {"Si11": 0.25, "Si12": -0.21, "Si145": 0.85, "H150": -0.1, "mean of all atoms": 0.04}, "moments_muB": {"cell": 1.0, "Si8": 0.57}, "gap_eV": {"r²SCAN+rVV10": 0.55, "HSE06-D3(BJ)": 0.91}, "dipole_e_Å": 0.31}, {"state": "the saddle", "is": "a saddle", "energy_eV": -0.25, "lengths_Å": {"Si145–Si12": 2.82, "H150–Si11": 1.59, "Si145–H150": 1.73}, "angles_deg": {"H150–Si145–Si12": 80, "Si145–H150–Si11": 116}, "imaginary_wavenumber_per_cm": 138, "stiff_vibrations_per_cm": [1431, 1447, 1746, 2115, 2203, 3017, 3094, 3132], "bonded_neighbours_Å": {"Si11": "H150 1.59, Si23 2.33, Si27 2.34, Si12 2.38, Si145 2.82", "Si12": "Si28 2.37, Si24 2.38, Si11 2.38, Si145 2.82", "Si145": "H151 1.48, H152 1.50, H150 1.73, C146 1.86, Si11 2.82, Si12 2.82", "H150": "Si11 1.59, Si145 1.73"}, "loewdin_charges_e": {"Si11": 0.23, "Si12": -0.19, "Si145": 0.81, "H150": -0.05, "mean of all atoms": 0.04}, "moments_muB": {"cell": 1.0, "Si8": 0.56}, "gap_eV": {"r²SCAN+rVV10": 0.54, "HSE06-D3(BJ)": 0.91}, "dipole_e_Å": 0.12}, {"state": "the path's end", "is": "a minimum", "energy_eV": -2.39, "lengths_Å": {"Si145–Si12": 2.34, "H150–Si11": 1.49, "Si145–H150": 3.94}, "stiff_vibrations_per_cm": [1441, 1448, 2159, 2189, 2195, 3012, 3088, 3103], "bonded_neighbours_Å": {"Si11": "H150 1.49, Si23 2.34, Si27 2.35, Si12 2.41", "Si12": "Si145 2.34, Si28 2.36, Si24 2.37, Si11 2.41", "Si145": "H151 1.49, H152 1.49, C146 1.88, Si12 2.34", "H150": "Si11 1.49"}, "loewdin_charges_e": {"Si11": 0.17, "Si12": 0.01, "Si145": 0.61, "H150": -0.04, "mean of all atoms": 0.04}, "moments_muB": {"cell": 1.0, "Si8": 0.57}, "gap_eV": {"r²SCAN+rVV10": 0.6, "HSE06-D3(BJ)": 0.97}, "dipole_e_Å": -0.08}]}, "structures": {"about": "Positions in Å of the reacting groups and the atoms that hold them, with the vacuum along +z. The slab is periodic in its plane, so two bonded atoms may be printed a cell apart. The minima and saddles are r²SCAN+rVV10's.", "the path's start": "Si11 8.66 7.75 14.67; Si12 10.97 7.69 15.29; Si23 7.74 5.81 13.78; Si24 11.45 5.85 13.82; Si27 7.82 9.73 13.77; Si28 11.43 9.49 13.80; Si145 7.96 7.43 17.63; C146 8.84 8.77 18.54; H147 8.95 8.49 19.59; H148 9.83 8.94 18.12; H149 8.28 9.71 18.49; H150 7.74 7.91 16.17; H151 8.70 6.15 17.52; H152 6.56 7.20 18.06", "the saddle": "Si11 8.58 7.74 14.74; Si12 10.92 7.69 15.16; Si23 7.73 5.80 13.78; Si24 11.45 5.81 13.81; Si27 7.82 9.73 13.77; Si28 11.44 9.54 13.78; Si145 9.29 7.54 17.46; C146 10.24 8.95 18.22; H147 9.95 9.05 19.27; H148 11.31 8.80 18.12; H149 9.98 9.88 17.71; H150 8.07 7.78 16.25; H151 9.79 6.15 17.47; H152 8.01 7.47 18.24", "the path's end": "Si11 8.39 7.75 15.00; Si12 10.80 7.69 15.02; Si23 7.74 5.85 13.80; Si24 11.45 5.78 13.78; Si27 7.82 9.68 13.80; Si28 11.43 9.58 13.75; Si145 11.74 7.75 17.16; C146 13.61 7.71 17.05; H147 14.06 7.71 18.05; H148 13.94 6.80 16.53; H149 13.98 8.58 16.51; H150 7.87 7.74 16.40; H151 11.23 6.58 17.93; H152 11.28 8.99 17.84"}, "run_times": ["relaxations with the learned potential PET-MAD and D3(BJ) (144 atoms): 64 s on 8 vCPUs (AMD EPYC).", "r²SCAN+rVV10 relaxation in our DFT code, with the learned potential PET-MAD choosing the steps, 9 runs (144 to 152 atoms): 328 to 1,068 s each on 16 vCPUs (AMD EPYC, Intel Xeon).", "r²SCAN+rVV10 single point in our DFT code, with a search for lower electronic states, 12 runs (144 to 152 atoms): 160 to 426 s each on 16 vCPUs (AMD EPYC, Intel Xeon).", "search for the step's paths with the learned potential PET-MAD and D3(BJ), 2 runs (152 to 165 atoms): 3,909 to 4,063 s each on 16 vCPUs (AMD EPYC).", "r²SCAN+rVV10 relaxation of a molecule in our DFT code, with the learned potential PET-MAD choosing the steps (8 atoms): 19 s on 8 vCPUs (AMD EPYC).", "r²SCAN+rVV10 single point of a molecule in our DFT code, with a search for lower electronic states (8 atoms): 18 s on 8 vCPUs (AMD EPYC).", "r²SCAN+rVV10 search for saddles and their ends in our DFT code, with the learned potential PET-MAD choosing the steps (152 atoms): 4,869 s on 16 vCPUs (Intel Xeon).", "rev-vdW-DF2 single point of a molecule in our DFT code, with a search for lower electronic states (8 atoms): 14 s on 8 vCPUs (AMD EPYC).", "RPBE single point of a molecule in our DFT code, with a search for lower electronic states (8 atoms): 9 s on 8 vCPUs (AMD EPYC).", "HSE06-D3(BJ) single point of a molecule in our DFT code, with a search for lower electronic states (8 atoms): 14 s on 8 vCPUs (AMD EPYC).", "rev-vdW-DF2 single point in our DFT code, with a search for lower electronic states (144 atoms): 184 s on 16 vCPUs (AMD EPYC).", "RPBE single point in our DFT code, with a search for lower electronic states (144 atoms): 99 s on 16 vCPUs (AMD EPYC).", "HSE06-D3(BJ) single point in our DFT code, with a search for lower electronic states (144 atoms): 24 s on one H200.", "rev-vdW-DF2 single points on 3 structures in our DFT code, with a search for lower electronic states (152 atoms): 609 s on 16 vCPUs (Intel Xeon).", "RPBE single points on 3 structures in our DFT code, with a search for lower electronic states (152 atoms): 414 s on 16 vCPUs (AMD EPYC).", "HSE06-D3(BJ) single points on 3 structures in our DFT code, with a search for lower electronic states (152 atoms): 63 s on one H200.", "r²SCAN+rVV10 force constants by finite differences in our DFT code, 4 runs (144 to 152 atoms): 1,581 to 3,133 s each on 16 vCPUs (AMD EPYC).", "r²SCAN+rVV10 force constants by finite differences in our DFT code (8 atoms): 98 s on 8 vCPUs (AMD EPYC)."]}